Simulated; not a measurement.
{"formula": "Cu2ScInO4", "space_group": "P-3m1", "property": "lattice thermal conductivity", "of": {"temperature_K": 300}, "method": {"name": "the phonons' Boltzmann equation with three-phonon, four-phonon and isotope scattering, and wave-like tunnelling between branches, on forces from r²SCAN", "program": "The DFT code, phono3py 4.13 and FourPhonon 1.3, with our own scripts for the force constants", "known_error": "In our test of r²SCAN near 300 K on 44 crystals that are bonded in three dimensions, it lay typically 13% above single crystals' measured values and 50% above polycrystals', and one in ten was off by a factor of 2."}, "notes": ["The conductivity is a mean over directions, for the perfect lattice as it is at 0 K, whether or not that survives to this temperature.", "The force constants were fitted to the forces in 108 randomly displaced supercells, with Born charges found by perturbation theory with r²SCAN.", "The strongest bonds set the cubic forces' share, which says little of a loosely held atom.", "The carriers' medians are weighted by the heat that each mode carries, and that of the free path needn't be the product of the other two. These medians follow whichever modes still carry the heat, so more scattering can raise them.", "Branches are counted from the lowest at each wavevector.", "The phonons' mesh has 1,445 wavevectors, and a listed mode's share of the heat is that of all its equivalent wavevectors together. The modes nearest Γ also stand for the longer waves that the mesh misses, so their shares, and those of the lowest frequencies, depend on the mesh.", "Tunnelling between branches is in the conductivity, and is left out of the shares of the heat and of the medians.", "The grains' walls are taken to scatter every phonon. The values by axis within one grain include tunnelling.", "The crystal is taken as perfectly ordered, and any mixing of its elements on one kind of site, as in a solid solution, would usually lower the conductivity, and greatly if their masses differ widely.", "An element's sites are numbered in the order in which the structure lists them.", "Wavevectors q are in the reciprocal axes of the conventional cell.", "The remaining notes are on the crystal's structure and ground state.", "r²SCAN binds monovalent Cu in oxides too weakly against divalent Cu and the metal, by about 0.1 eV for each Cu atom in our test against measurement. So it makes Cu₂O unstable against CuO and Cu, though the real one is stable.", "r²SCAN puts Cu's and Ag's filled d levels too high, so such a compound's gap is typically 0.8 to 1.5 eV too narrow, and can close."], "values": {"conductivity_W_per_m_K": 23, "conductivity_by_axis_W_per_m_K": {"a": 20, "b": 20, "c": 28}, "isotopically_pure_conductivity_W_per_m_K": 24, "conductivity_in_100_nm_grains_W_per_m_K": 11, "conductivity_by_axis_within_one_100_nm_grain_W_per_m_K": {"a": 9.7, "b": 9.7, "c": 12}, "frequency_below_which_heat_is_carried_in_100_nm_grains_cm-1": {"50%": 93, "90%": 249}, "percent_of_heat_by_the_lowest_three_branches_in_100_nm_grains": 38, "lattice_thermal_diffusivity_mm2_per_s": 9.2, "isochoric_heat_capacity_MJ_per_m3_K": 2.5, "heat_carriers": {"median_free_path_nm": 160, "median_speed_km_per_s": 3.1, "median_lifetime_ps": 44, "percent_of_heat_capacity_that_carries_half_the_heat": 0.97}, "frequency_below_which_heat_is_carried_cm-1": {"50%": 59, "90%": 173}, "percent_of_heat_by_frequency_cm-1": {"0 to 25": 8, "25 to 50": 28, "50 to 75": 29, "75 to 100": 11, "100 to 125": 7, "125 to 150": 4, "150 to 175": 4, "175 to 200": 3, "200 to 225": 1, "225 to 250": 1, "over 250": 5}, "percent_of_heat_by_branch": {"1": 21, "2": 24, "3": 10, "4": 13, "5": 13, "6": 2, "7 to 24": 18}, "modes_that_carry_the_most_heat": [{"branch": 2, "at": "q = (1/17, 1/17, 1/5)", "equivalent_wavevectors": 12, "frequency_cm-1": 43, "speed_km_per_s": 4.3, "lifetime_ps": 100, "percent_of_heat": 3.4}, {"branch": 3, "at": "q = (1/17, 0, 0)", "equivalent_wavevectors": 6, "frequency_cm-1": 40, "speed_km_per_s": 5.3, "lifetime_ps": 77, "percent_of_heat": 2.9}, {"branch": 1, "at": "q = (1/17, 0, 0)", "equivalent_wavevectors": 6, "frequency_cm-1": 13, "speed_km_per_s": 1.9, "lifetime_ps": 520, "percent_of_heat": 2.6}, {"branch": 4, "at": "q = (1/17, 0, 1/5)", "equivalent_wavevectors": 6, "frequency_cm-1": 54, "speed_km_per_s": 5.7, "lifetime_ps": 72, "percent_of_heat": 2.6}, {"branch": 4, "at": "q = (0, 1/17, 1/5)", "equivalent_wavevectors": 6, "frequency_cm-1": 54, "speed_km_per_s": 5.8, "lifetime_ps": 68, "percent_of_heat": 2.5}, {"branch": 5, "at": "q = (0, 0, 1/5)", "equivalent_wavevectors": 2, "frequency_cm-1": 48, "speed_km_per_s": 8.1, "lifetime_ps": 94, "percent_of_heat": 2.4}, {"branch": 2, "at": "q = (1/17, 0, 0)", "equivalent_wavevectors": 6, "frequency_cm-1": 23, "speed_km_per_s": 3.1, "lifetime_ps": 180, "percent_of_heat": 2.4}, {"branch": 2, "at": "q = (1/17, 0, 1/5)", "equivalent_wavevectors": 6, "frequency_cm-1": 34, "speed_km_per_s": 3.6, "lifetime_ps": 150, "percent_of_heat": 2.2}], "heat_capacity_weighted_anharmonic_linewidth_percent_of_frequency": 1.2, "cubic_forces_at_classical_thermal_displacements_percent_of_harmonic": 20, "four_phonon_percent_of_heat_carrying_phonons_scattering": 9, "tunnelling_percent_of_conductivity": 1}, "structure": {"cell": {"a": 3.26, "c": 11.46}, "sites": [["Cu", "2d", "1/3", "2/3", 0.2455], ["Sc", "1a", 0, 0, 0], ["In", "1b", 0, 0, 0.5], ["O", "2d", "1/3", "2/3", 0.0871], ["O", "2d", "1/3", "2/3", 0.4056]], "relaxed_in": "r²SCAN", "starting_structure": "a calculated one from the Open Quantum Materials Database"}, "ground_state": {"method": "r²SCAN", "program": "dft", "energy_above_hull_meV_per_atom": 19, "magnetic_order": "none"}, "notes_on_the_results": {"notes": ["The conductivity would be 11% higher without four-phonon scattering, and unchanged in the relaxation-time approximation.", "Our own correction for the longest sound waves, which phono3py's mesh samples poorly, gives 10% of the conductivity.", "By the fitted force constants, the lowest optical mode at Γ is 46 cm⁻¹, moving the atoms mostly perpendicular to c, with 36% of its kinetic energy on In, 31% on Sc and 30% on O (21% on O1); and the lowest mode of the waves that double the cell, at A, is 25 cm⁻¹, moving the atoms mostly perpendicular to c, with 64% of its kinetic energy on In, 19% on Cu and 17% on O (17% on O2). Under 40 cm⁻¹ the fit can be off by tens of cm⁻¹, and can hide a weak instability. A mode can be low because its atoms are heavy, so these shares needn't show which atom is held most loosely.", "A separate calculation of its harmonic spectrum, by frozen waves, found no imaginary mode at its own wavevectors."]}, "run_times": {"this_property": ["Drawing of randomly displaced supercells: 2 s on 4 vCPUs (AMD EPYC).", "r²SCAN single point, 90 runs: from 12 s (24 atoms, 20 k-points) to 35 s (32 atoms, 18 k-points) on 4 vCPUs (AMD EPYC), summing to 33 min.", "r²SCAN single point, 22 runs (40 atoms): from 12 s (24 k-points) to 14 s (20 k-points) on 16 vCPUs (AMD EPYC), summing to 4.7 min.", "r²SCAN DFPT permittivity and Born charges with their ground state (8 atoms, 192 k-points, further k-points of its own for the field's response): 17 s on 16 vCPUs (AMD EPYC).", "phono3py and FourPhonon, phonon Boltzmann transport with three-phonon scattering and randomly sampled four-phonon processes, after a fit of force constants to given forces (8 atoms, 1,445 three-phonon q-points): 4.3 min on 16 vCPUs (AMD EPYC).", "Together these used 4.7 vCPU-hours."]}}